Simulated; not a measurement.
{"formula": "LaPd3", "space_group": "Pm-3m", "property": "relaxed structure and ground state", "method": {"name": "B3LYP", "program": "dft", "in_general": "The crystal is relaxed with density functional theory in a plane-wave PAW code, using B3LYP, a hybrid functional that was fitted to molecules, with a fifth of exact exchange, with spin. DFT starts from a learned potential's guess (PET-MAD or PET-OMat) where that lies near the starting structure, and from the starting structure too where the guess goes far. A few collinear magnetic orders are tried wherever a moment survives, and the relaxation keeps the starting symmetry unless such an order lowers it. All this is at 0 K, for perfectly ordered crystals, without zero-point energy, spin–orbit coupling, a Hubbard U or long-range dispersion forces. Here r²SCAN relaxes each crystal first and searches its magnetic orders. B3LYP then relaxes it again on a coarser k-mesh, and its energy is corrected to the usual mesh by the change that r²SCAN shows between the two. In HSE06, where we tested it, that leaves an error of about 2 meV per atom in an insulator, and up to 20 in a metal. Where both functionals give a crystal no moments and a gap of over 0.15 eV, and r²SCAN shows that the coarser mesh displaces its structure, that is corrected in the same way."}, "notes": ["B3LYP began from r²SCAN's result, and ran on a coarser k-mesh. Its energy is corrected to the usual mesh by the change that r²SCAN shows between the two, which in a metal leaves it uncertain by 5 to 20 meV per atom."], "structure": {"cell": {"a": 4.291}, "sites": [["La", "1a", 0, 0, 0], ["Pd", "3c", 0, 0.5, 0.5]], "relaxed_in": "B3LYP", "starting_structure": "a measured one from the Crystallography Open Database", "before_relaxation": {"space_group": "Pm-3m", "cell": {"a": 4.228}, "sites": [["La", "1a", 0, 0, 0], ["Pd", "3c", 0, 0.5, 0.5]]}}, "values": {"volume_Å3_per_atom": 19.75, "density_g_per_cm3": 9.63, "formation_energy_eV_per_atom": -1.029, "band_gap_eV": 0.0, "magnetic_order": "none"}, "measured": ["Measured at an unlisted temperature: a = 4.228 Å (Croft and Levine, Journal of Applied Physics 53, 2122, 1982; COD 1523422). The relaxed volume is 4.5% larger."], "notes_on_the_results": {"notes": ["Relaxed LaPd₃: space group Pm-3m, 4 atoms in the primitive cell, 19.75 Å³ per atom, 9.63 g/cm³", "Neighbours: La has 12 Pd at 3.03 Å [cuboctahedron]. Pd has 4 La at 3.03 Å and 8 Pd at 3.03 Å [cuboctahedron].", "Formation energy: −1.029 eV per atom, from double hcp La (space group P6_3/mmc) and fcc Pd (space group Fm-3m, ferromagnetic in the lowest state that our search found in B3LYP, unlike the real metal).", "Magnetism: no moments. No lower state with moments came from a search in r²SCAN, or from a start with high spins in B3LYP.", "r²SCAN had relaxed the crystal to 18.54 Å³ per atom.", "Band gap (B3LYP): none, so it is a metal."]}, "run_times": {"this_calculation": ["r²SCAN single point, 6 runs (4 atoms): from 4 s (500 k-points, light settings) to 6 s (2,916 k-points) on 4 vCPUs (AMD EPYC), summing to 28 s.", "r²SCAN relaxation, 2 runs (4 atoms, 4 steps): 5 s (500 k-points) and 11 s (2,916 k-points) on 4 vCPUs (AMD EPYC).", "B3LYP single point, 3 runs (4 atoms, 500 k-points): from 20 s to 56 s (spin-polarised) on 16 vCPUs (AMD EPYC), summing to 1.9 min.", "B3LYP relaxation (4 atoms, 500 k-points, 5 steps): 2.2 min on 16 vCPUs (Intel Xeon).", "Together these used 68 vCPU-minutes."]}}